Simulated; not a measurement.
{"formula": "YSc2GaC", "space_group": "P4/mmm", "property": "plasma frequency and Fermi velocity", "method": {"name": "r²SCAN", "program": "The DFT code and BoltzTraP2 26.3.1", "known_error": "In our tests on 28 metals, its plasma frequencies missed the measured ones by 13% in the median and were mostly too high, most of all in the magnets Fe and FeSn, at 1.7 and 2.6 times the measured."}, "notes": ["BoltzTraP2 interpolated the bands from 3360 irreducible k-points. The sums over the Fermi surface are at 300 K, without spin–orbit coupling. The plasma frequency is Drude's, unscreened. All electrons are taken to have one mean free path λ, which isn't calculated. Correlations that make electrons heavier are left out."], "caution": "Some of these results are doubtful; see the notes after them.", "values": {"plasma_frequency_eV": 0.69, "rms_fermi_velocity_1e5_m_per_s": 2.07, "resistivity_times_mean_free_path_1e-16_ohm_m2": 234, "lowest_plasma_frequency_eV": 0.49, "highest_plasma_frequency_eV": 0.77, "resistivity_times_mean_free_path_along_best_axis_1e-16_ohm_m2": 188, "resistivity_times_mean_free_path_along_worst_axis_1e-16_ohm_m2": 450}, "structure": {"cell": {"a": 4.506, "c": 4.808}, "sites": [["Y", "1a", 0, 0, 0], ["Sc", "2e", 0, 0.5, 0.5], ["Ga", "1c", 0.5, 0.5, 0], ["C", "1b", 0, 0, 0.5]], "relaxed_in": "r²SCAN", "starting_structure": "a calculated one from the Alexandria database"}, "ground_state": {"method": "r²SCAN", "program": "dft", "energy_above_hull_meV_per_atom": 26, "magnetic_order": "none"}, "notes_on_the_results": {"notes": ["The plasma frequency is 0.77 eV in the ab plane and 0.49 along c, with a root mean square of 0.69. On their own k-mesh, these sums have 0.083 states per eV and atom at the Fermi level.", "The resistivity times λ is 188 × 10⁻¹⁶ Ω m² in the ab plane and 450 along c, with a harmonic mean of 234.", "In this method it has few carriers, whose number rests on a slight overlap of the bands, so these figures are only rough.", "The remaining notes are on the crystal's structure and ground state.", "The ground state's bands, in r²SCAN, touch or overlap only slightly, and that functional can close a real gap."]}, "run_times": {"this_property": ["r²SCAN single point with band energies, 6 runs (5 atoms, 432 k-points): from 6 s (bands at 84 k-points) to 13 s (bands at 320 k-points) on 4 vCPUs (AMD EPYC), summing to 56 s.", "r²SCAN single point with band energies, 3 runs (5 atoms, 432 k-points): from 7 s (bands at 495 k-points) to 17 s (bands at 3,360 k-points) on 16 vCPUs (AMD EPYC), summing to 36 s.", "BoltzTraP2, band interpolation and Boltzmann transport, 4 runs (5 atoms, 5 bands): from 3 s (84 irreducible k-points) to 13 s (1,254 irreducible k-points) on 4 vCPUs (AMD EPYC), summing to 24 s.", "BoltzTraP2, band interpolation and Boltzmann transport (5 atoms, 5 bands, 3,360 irreducible k-points): 60 s on 32 vCPUs (AMD EPYC).", "Together these used 47 vCPU-minutes."]}}